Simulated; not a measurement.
{"material": "P-3m1 PdTe₂(0001) on Fm-3m Co₂MnGa(111)", "family": "joints between two conductors", "design": {"substrate": "Co2MnGa", "film": "PdTe2", "fit": 1}, "method": "One abrupt interface between two stoichiometric slabs in vacuum, at 0 K, with the film strained to the substrate. Indices are on the axes of each space group's standard setting. Each crystal was relaxed beforehand in r²SCAN+rVV10 in VASP. The learned potential PET-MAD ranked its faces and endings, and with D3 chose the arrangement, and but for magnetic metals and some other magnets set the film's thinning and inner displacements and each slab's far face, which DFT holds as they are. r²SCAN+rVV10 in our DFT code (PAW, 480 eV, dipole correction) relaxed up to 6 Å on each side of the interface, and the same atoms of each slab alone, for up to three pairs of endings. The values are those of the pair with the highest work of separation less the cost of its two cuts, which is the potential's less what the bare slabs gain in DFT.", "check_against_measurements": {"summary": "The works were compared with published values for 30 pairs. The 6 pairs of solid elements, whose values rest on estimated surface energies, were 0.27 J/m² off (root mean square), but the 24 of a metal on a carbide, nitride or boride, mostly measured as liquid drops and then raised by 28% (the median by which the solid metals' calculated surface energies exceed their liquids' measured surface tensions), were 1.3 J/m² too high on average, and their differences hardly beat predicting none (1.15 against 1.26 J/m²). The work functions of 41 faces, nearly all of elements, were 0.31 eV off, and 0.11 eV too low on average. Works between other compounds, and the distance, are unchecked. About a fifth of the library was added after this comparison: most of its magnets, ordered alloys and semimetals, every crystal of over 24 atoms, and those with Pr, Nd or a noble gas.", "properties": {"work of separation": {"bar": "missed, with an error in a change of 1.18 J/m², against a bar of 0.45 and 1.44 for predicting no change", "least_change_taken_as_resolved": "1.45 J/m²"}, "contact potential": {"bar": "missed, with an error in a change of 0.41 eV, against a bar of 0.30 and 0.82 for predicting no change", "least_change_taken_as_resolved": "0.45 eV"}}}, "warnings": ["r²SCAN often makes a magnetic metal's moments too large, as it may Co₂MnGa's.", "Nothing tests how far the two crystals would react in time, or whether this interface could be grown. Other faces, endings or oxygen contents can give very different values."], "substrate": {"formula": "Co2MnGa", "space_group": "Fm-3m", "lattice_lengths_A": [5.66, 5.66, 5.66], "face": "(111)", "cells_in_the_ending": 1, "outer_planes_before_relaxing": "Co, Mn at 0.8 Å, Co at 1.6 Å, Ga at 2.5 Å", "on_the_relaxed_bare_face": "each element's outermost atom lies at a depth of 0.0 Å for Co, 0.8 Å for Mn and 2.4 Å for Ga", "bare_work_function_eV": 4.24}, "film": {"formula": "PdTe2", "space_group": "P-3m1", "lattice_lengths_A": [4.056, 4.056, 5.169], "face": "(0001)", "cells_in_the_ending": 1, "outer_planes_before_relaxing": "Te, Pd at 1.4 Å, Te at 2.7 Å", "on_the_relaxed_bare_face": "each element's outermost atom lies at a depth of 0.0 Å for Te and 1.4 Å for Pd", "note": "The lattice lengths are the unstrained crystal's, and the bare levels the strained film's.", "bare_work_function_eV": 4.88}, "fit": "1 cell of PdTe₂(0001) on 1 of Co₂MnGa(111), with [1-210] along [10-1], in 13.9 Å² and 25 atoms; the film is strained by −1.3% and −1.3% in the plane and +1.9% along its normal", "values": {"work_of_separation_J_per_m2": 3.62, "shortest_distance_across_A": 2.5, "contact_potential_eV": 0.64}, "standard_errors": {}, "definitions": {"work_of_separation_J_per_m2": "The energy to part the interface into two relaxed slabs, with the film still strained.", "shortest_distance_across_A": "The shortest distance between an atom of the substrate and one of the film.", "contact_potential_eV": "The film's work function less the substrate's, on the bare faces that join."}, "search": ["the learned potential PET-MAD, with D3's dispersion, relaxed 32 placings of 2 pairs of endings, and has a work of separation of 3.26 J/m² for this one", "Co₂MnGa ends, before relaxing and in one cell of its face, in Co, Mn at 0.8 Å, Co at 1.6 Å, Ga at 2.5 Å", "PdTe₂ ends, before relaxing and in one cell of its face, in Te, Pd at 1.4 Å, Te at 2.7 Å", "the potential has no spin, and was given Ni in place of Co and Cr in place of Mn", "in the search, magnetic Co₂MnGa kept its bulk's structure throughout"], "other_endings": [], "bonding": "shortest distance across 2.50 Å (Te–Co, the film's atom first); contacts within 1.17 times their covalent radii and 0.7 Å of both atoms' shortest: Te–Co 28.8 per nm² at 2.50–2.61 Å, Pd–Co 7.2 per nm² at 2.77 Å, Te–Mn 21.6 per nm² at 2.97 Å", "magnetism": ["bulk Co₂MnGa is ferromagnetic, with 0.8 µB on Co and 3.0 µB on Mn and 4.4 µB for each formula unit, which came lowest from 10 collinear starts in VASP's r²SCAN before it was relaxed, by 36 meV for each magnetic atom; longer and non-collinear orders weren't tried, and the real crystal's may differ", "in our DFT code's spheres, which differ from VASP's, its magnetic atoms nearest the interface have 3.2 µB on Mn and 0.6 µB on Co, against 3.2 µB on Mn and 1.9 µB on Co at the bare face; inside the slab they have 2.9 µB on Mn and 0.9 µB on Co", "with spins started as in the bulk, the joined cell has 19.1 µB, and its parts 21.2"], "moments_of_the_structures_atoms_bohr_magnetons": [-0.09, 1.33, 3.15, 1.15, -0.08, 0.82, 2.93, 0.93, -0.07, 0.84, 2.95, 1.04, -0.07, 1.19, 3.24, 0.58, 0.0, 0.0, -0.0, 0.01, 0.01, 0.0, 0.02, 0.04, 0.0], "structure": {"cell_A": [[4.002, 0.0, 0.0], [-2.001, 3.466, 0.0], [0.0, 0.0, 40.32]], "symbols": "Ga Co Mn Co Ga Co Mn Co Ga Co Mn Co Ga Co Mn Co Te Pd Te Te Pd Te Te Pd Te", "substrate_atoms": 16, "positions_from_the_learned_potential_A": [[2.0, 1.16, 6.7], [0.0, 2.31, 7.52], [0.0, 0.0, 8.33], [2.0, 1.16, 9.15], [0.0, 2.31, 9.97], [0.0, 0.0, 10.78], [2.0, 1.16, 11.6], [0.0, 2.31, 12.42], [0.0, 0.0, 13.23], [2.0, 1.16, 14.05], [0.0, 2.31, 14.87], [0.0, 0.0, 15.68], [2.0, 1.16, 16.5], [0.0, 2.31, 17.32], [0.0, 0.0, 18.14], [2.0, 1.16, 18.95], [0.02, 0.02, 33.62], [2.02, 1.18, 32.22], [0.02, 2.33, 30.85], [0.02, 0.03, 28.35], [2.02, 1.18, 26.95], [0.02, 2.34, 25.55], [0.02, 0.02, 23.18], [2.02, 1.18, 21.82], [0.0, 2.31, 20.04]], "relaxed_positions_A": [[2.0, 1.16, 6.7], [0.0, 2.31, 7.52], [0.0, 0.0, 8.33], [2.0, 1.16, 9.15], [0.0, 2.31, 9.97], [0.0, 0.0, 10.78], [2.0, 1.16, 11.6], [0.0, 2.31, 12.42], [0.0, 0.0, 13.23], [2.0, 1.15, 14.05], [0.0, 2.31, 14.87], [0.0, -0.0, 15.68], [2.0, 1.15, 16.49], [0.0, 2.31, 17.35], [0.0, -0.0, 18.1], [2.01, 1.15, 19.0], [-0.01, 0.03, 33.55], [1.99, 1.19, 32.14], [-0.01, 2.34, 30.77], [-0.01, 0.04, 28.28], [1.99, 1.19, 26.88], [-0.01, 2.35, 25.48], [0.0, 0.03, 23.12], [2.01, 1.18, 21.76], [0.0, 2.31, 19.96]], "largest_force_eV_per_A": 0.019}, "run_times": ["structure search with the learned potential PET-MAD and D3 (25 atoms): 44 s on 16 vCPUs (AMD EPYC).", "r²SCAN+rVV10 relaxation of a slab in our DFT code, 3 runs (9 to 25 atoms): 14 to 357 s each on 16 vCPUs (Intel Xeon).", "r²SCAN+rVV10 single point of a slab in our DFT code, 3 runs (9 to 25 atoms): 26 to 523 s each on 16 vCPUs (Intel Xeon)."]}